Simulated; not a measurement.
{"formula": "EuS", "space_group": "Fm-3m", "property": "the optical frequencies, with the atoms that move in each", "method": {"name": "lattice dynamics at Γ, starting from the crystal as relaxed in r²SCAN+rVV10", "program": "our DFT code", "run_in": "r²SCAN+rVV10", "as_run": ["Our DFT code calculated the vibrations at Γ from displacements in r²SCAN+rVV10, for the relaxed crystal, in its magnetic order."], "in_general": "The harmonic frequencies at the zone centre of the primitive cell are calculated in the ground state's own method and magnetic order, for a metal or an insulator. They leave out the longitudinal shift, anharmonicity and the rest of the zone, so they can't show that a crystal is stable. Against 15 or more crystals' measurements, r²SCAN's and HSE06's highest frequency was typically 2 or 3% off, more if soft. Our DFT code gives the force constants, or VASP the forces on displaced atoms, from which our own scripts take them. The scripts impose the crystal's symmetry and the acoustic sum rule, and find the modes.", "caveats": ["The ground state's runs didn't search the filling of the open d or f shell, so a state of lower energy, perhaps with a gap, may have been missed."]}, "notes": ["Our DFT code calculated the vibrations at Γ from displacements in r²SCAN+rVV10, for the relaxed crystal, in its magnetic order."], "values": {"lowest_optical_vibration_at_Γ_in_cm⁻¹": 206, "highest_vibration_at_Γ_without_the_longitudinal_shift_in_cm⁻¹": 206}, "structure": {"cell": {"a": 5.835}, "sites": [["Eu", "4a", 0, 0, 0], ["S", "4b", 0.5, 0.5, 0.5]], "relaxed_in": "r²SCAN+rVV10", "starting_structure": "a measured one from the Crystallography Open Database"}, "notes_on_the_results": {"notes": ["Optical vibrations at Γ in cm⁻¹: 206 (×3). Its kinetic energy is 83% S and 17% Eu.", "Each element's frequency in cm⁻¹, if one of its atoms moved in every primitive cell, all in step, with the other atoms held, as a root mean square over sites and directions: Eu 86 and S 187. The root mean square of all the frequencies at Γ, with the three acoustic ones as zero, is 146 cm⁻¹."]}, "run_times": {"this_calculation": ["Our DFT code, r²SCAN+rVV10 finite-difference Γ-point phonons with their ground state (2 atoms, 16×16×16 k-mesh, spin-polarised): 77 s on 16 vCPUs (Intel Xeon)."]}}